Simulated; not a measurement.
{"formula": "Ca2VN3", "space_group": "C2/c", "property": "surface energy and band edges", "of": {"face": "(1 0 -1)", "termination": "CaV, with CaN2 at 0.41 Å beneath it as cut"}, "method": {"name": "r²SCAN on a slab, with HSE06 for the band edges that are marked so", "program": "dft", "known_error": "In our tests on ten faces, ionisation energies were on average 0.4 eV off in HSE06 and 0.8 in r²SCAN, and up to 1.1 and 1.7 too low (MgO), and seven faces' affinities 0.3 and 0.4 eV off on average, and up to 0.9 and 1.2; the surface energy is untested."}, "notes": ["The band edges are the crystal's own, and leave out the face's states in the gap.", "The slab is bare and stoichiometric. A learned potential (PET-OMat) chose its cut and starting positions, from which r²SCAN relaxed it, with its middle held. A reconstruction may have been missed.", "The remaining notes are on the crystal's structure and ground state.", "The gap in r²SCAN is typically 20 to 30% too narrow, by our tests."], "values": {"surface_energy_J_per_m2": 1.21, "ionisation_energy_eV": 3.3, "electron_affinity_eV": 1.31, "ionisation_energy_hse06_eV": 3.64, "electron_affinity_hse06_eV": 0.91, "gap_at_face_eV": 1.03, "empty_surface_states_below_conduction_bottom_eV": 0.96, "tensile_surface_stress_averaged_over_directions_N_per_m": 0.6, "outer_atoms_move_out_from_slab_middle_A": {"Ca": -0.59, "V": -0.06}}, "structure": {"cell": {"a": 5.579, "b": 10.386, "c": 11.581, "beta": 92.18}, "sites": [["Ca", "8f", 0.2287, 0.1127, 0.4229], ["Ca", "8f", 0.2409, 0.2029, 0.8526], ["V", "8f", 0.2338, 0.4999, 0.8378], ["N", "4e", 0, 0.0061, 0.25], ["N", "4e", 0, 0.5879, 0.25], ["N", "8f", 0.1777, 0.3371, 0.371], ["N", "8f", 0.2163, 0.0924, 0.0381]], "relaxed_in": "r²SCAN", "starting_structure": "a measured one from the Crystallography Open Database", "slab": {"atoms": 168, "thickness_A": 17.8, "surface_cell": {"a": 10.39, "b": 12.66, "gamma": 90.0}}}, "ground_state": {"method": "r²SCAN", "program": "dft", "energy_above_hull_meV_per_atom": 0, "magnetic_order": "none"}, "notes_on_the_results": {"notes": ["The cut breaks 12.2 Ca–N (2.47 to 2.68 Å) and 3.0 V–N (1.83 Å) bonds per nm², besides 6.1 Ca–N (3.12 to 3.19 Å) contacts, for the two new faces together."]}, "run_times": {"this_property": ["The learned potential PET-OMat, first guess at the structure, which DFT may not use (24 atoms): 8 s on 4 vCPUs (AMD EPYC).", "The learned potential PET-OMat, screening and relaxations of candidate slabs, 3 runs (at most 128 atoms): from 50 s (1 face) to 9.4 min (18 faces) on 16 vCPUs (Intel Xeon), summing to 13 min.", "r²SCAN relaxation in a fixed cell, 5 runs (cell with vacuum): from 18 s (48 atoms, 6 k-points, 6 steps) to 2.9 min (168 atoms, 4 k-points, 6 steps) on 16 vCPUs, summing to 5.7 min.", "r²SCAN relaxation in a fixed cell (24 atoms, 9 k-points, cell with vacuum, 6 steps): 24 s on 4 vCPUs (Intel Xeon 6975P-C).", "r²SCAN single point, 6 runs: from 15 s (24 atoms, 9 k-points, cell with vacuum) to 45 s (48 atoms, 8 k-points, cell with vacuum) on 4 vCPUs, summing to 2.8 min.", "r²SCAN single point, 6 runs (cell with vacuum): from 15 s (48 atoms, 6 k-points) to 2.2 min (168 atoms, 4 k-points) on 16 vCPUs (AMD EPYC), summing to 4.8 min.", "r²SCAN single point with band energies, 3 runs (cell with vacuum): from 66 s (72 atoms, 8 k-points, bands at 22 k-points) to 3.3 min (168 atoms, 4 k-points, bands at 12 k-points) on 16 vCPUs (AMD EPYC), summing to 5.5 min.", "r²SCAN single point with band energies, 2 runs (24 atoms, bands at 1 k-point): 13 s (24 k-points) and 14 s (30 k-points) on 4 vCPUs (AMD EPYC).", "HSE06 single point with band energies (24 atoms, 30 k-points, bands at 5 k-points): 31 s on 16 vCPUs (AMD EPYC).", "HSE06 single point, 2 runs (cell with vacuum): 3.4 min (24 atoms, 9 k-points) and 11 min (48 atoms, 6 k-points) on 16 vCPUs (AMD EPYC).", "HSE06 single point (120 atoms, 2 k-points, cell with vacuum): 58 min on 32 vCPUs (Intel Xeon).", "Together these used 43 vCPU-hours.", "These runs were for 3 cuts of its faces together."]}}